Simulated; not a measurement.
{"formula": "CdS2", "space_group": "Pa-3", "property": "point defect", "of": {"defect": "Cd vacancy"}, "method": {"name": "HSE06 supercell at one k-point, with the atoms held where r²SCAN left them after a search in PBEsol, and corrected for its size", "program": "VASP 6.6.1, with our DFT code for the band gap and the permittivities, and pydefect 0.10.1 for the correction"}, "notes": ["Charges from +2 to −2 were calculated, in a supercell of 48 atoms whose images lie 11.0 Å apart. There, at one mean-value k-point, away from Γ, VASP relaxed eleven defect structures with PBEsol, and then, with r²SCAN, the best at each charge that the defect held. A relaxation stops, often at its first step in the second functional, once it is predicted to gain under 4 meV more in the first or 8 meV in the second, and that gain is counted. One that runs out of steps may have up to 50 meV left. The size correction (after Kumagai and Oba) uses a static permittivity of 13.0.", "VASP then ran HSE06 on one of the defect's structures and on the perfect cell, with the atoms held. Those are the states that were stable in r²SCAN or might become so, and the hybrid hasn't tested any other charge. The valence-band top is the perfect cell's highest level, moved by r²SCAN's step from its k-point to the true top, and the gap of 2.2 eV is HSE06's by our DFT code.", "The remaining notes are on the crystal's structure and ground state.", "The gap in r²SCAN is typically 20 to 30% too narrow, by our tests."], "caution": "Some of these results are doubtful; see the notes after them.", "structure": {"cell": {"a": 6.346}, "sites": [["Cd", "4a", 0, 0, 0], ["S", "8c", 0.4054, 0.4054, 0.4054]], "relaxed_in": "r²SCAN", "starting_structure": "a calculated one from the Materials Project"}, "values": {"host_band_gap_eV": 2.2, "stable_charges": null, "transition_levels": [{"charges": "0/-1", "above_valence_band_eV": null, "below_conduction_band_eV": null}, {"charges": "-1/-2", "above_valence_band_eV": null, "below_conduction_band_eV": null}]}, "ground_state": {"method": "r²SCAN", "program": "our DFT code", "energy_above_hull_meV_per_atom": 51, "magnetic_order": "none"}, "notes_on_the_results": {"notes": ["As the Fermi level rises through the gap, the defect's charge seems to go from 0 to −1, then −2. (0/−1) isn't settled: at a charge of 0, a further hole may well be held like the one before it, but this method can't show by how much. (−1/−2) isn't settled: at a charge of −1, its hole might trap itself in so polar a crystal, and no distortion that would trap it was calculated. It isn't known whether the defect can turn positive.", "Counting from the valence-band top, the study from r²SCAN's energies, in the same gap, has (0/−1) not settled; (−1/−2) not settled. Not all of that study's levels are settled.", "At a charge of −2, its 6 nearest S (at first 2.71 Å away) move about 0.05 Å inwards.", "The study in r²SCAN has these doubts, which the hybrid hasn't tested. Two or more of the vacancy's holes can bond the anions around it in many ways, and the search began from few of those. In our tests on cations' vacancies a wider one lowered some states by over 1 eV, and changed the stable charges of 25 of 38, mostly by adding a positive one low in the gap. So at the charges that hold that many holes the energy may be too high, and a stable charge or a level may be missing or wrong."], "on_the_method": {"known_error": "This sort of defect wasn't checked systematically, but donors' levels deeper than 0.1 eV were 0.3 eV from measured ones on average, and anion vacancies' 0.5 eV."}}, "run_times": {"this_property": ["Our DFT code, r²SCAN single point (12 atoms, 54 k-points): 6 s on 4 vCPUs (Intel Xeon).", "Our DFT code, HSE06 single point with band energies (12 atoms, 54 k-points, bands at 2 k-points): 40 s on 16 vCPUs (AMD EPYC).", "Our DFT code, r²SCAN single point with band energies (12 atoms, 5×5×5 k-mesh, bands at 4 k-points): 6 s on 4 vCPUs (AMD EPYC).", "Our DFT code, r²SCAN DFPT Γ-point phonons, permittivity and Born charges with their ground state (12 atoms, 54 k-points, further k-points of its own for the field's response): 17 s on 16 vCPUs (AMD EPYC).", "pydefect, finite-size charge corrections, 10 runs: 2 to 4 s each on 4 vCPUs (AMD EPYC), summing to 25 s.", "Its runs, timed or not, include those on the perfect crystal, and the semilocal search for the defect's structures."]}}